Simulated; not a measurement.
{"formula": "Rb3Ac(BO3)2", "space_group": "P-3m1", "property": "phonon spectrum", "method": {"name": "harmonic phonons by finite displacements in r²SCAN", "program": "Our DFT code for the forces and phonopy 4.13 for the interpolation, with our own scripts for the force constants and sums", "known_error": "In our tests of r²SCAN, 11 of 136 crystals with a measured structure had an imaginary mode, and in 7 crystals whose lowest mode was at 20i to 73i cm⁻¹, VASP's lay within 9 cm⁻¹ of it."}, "notes": ["The force constants are from frozen waves at 4 distinct wavevectors, on a superlattice that is at least 11 Å across.", "The LO–TO splitting is from Born charges and ε∞ found by perturbation theory in our DFT code with r²SCAN.", "The optical frequencies at Γ are without the shift of the longitudinal modes.", "The zone's boundary is listed only where a wave doubles the cell.", "The dispersion's lines are in the reciprocal axes of the conventional cell, and run from Γ up to the wave that doubles the primitive cell. A point with * is interpolated, which is least sure for the lowest branches, and can make a real mode imaginary. At ζ = 0 the longitudinal modes have their shift for that direction.", "A negative frequency is an imaginary one.", "The vibrations are calculated without spin–orbit coupling, which can shift them with such heavy atoms.", "The remaining notes are on the crystal's structure and ground state.", "The gap in r²SCAN is typically 20 to 30% too narrow, by our tests."], "caution": "Some of these results are doubtful; see the notes after them.", "values": {"has_imaginary_modes": true, "most_imaginary_frequency_cm-1": -26, "most_imaginary_at": "M", "highest_frequency_cm-1": 1306, "optical_frequencies_at_gamma_cm-1": [40, 41, 66, 66, 82, 82, 110, 110, 136, 136, 138, 145, 145, 154, 167, 193, 206, 206, 229, 229, 268, 569, 569, 578, 578, 751, 759, 918, 935, 1187, 1187, 1194, 1194], "highest_longitudinal_frequency_at_gamma_cm-1": 1304, "frequencies_at_zone_boundary_cm-1": {"M": [-26, 3, 36, 64, 73, 79, 89, 92, 95, 108, 118, 132, 136, 148, 148, 174, 180, 184, 191, 211, 218, 219, 224, 315, 573, 574, 582, 592, 753, 755, 922, 923, 1185, 1189, 1198, 1305], "A": [23, 23, 24, 24, 33, 47, 83, 97, 97, 109, 109, 123, 136, 136, 147, 147, 154, 167, 205, 205, 229, 229, 272, 287, 570, 570, 577, 577, 760, 761, 921, 933, 1189, 1189, 1192, 1192], "L": [26, 31, 60, 65, 68, 80, 90, 92, 99, 104, 116, 117, 134, 148, 173, 179, 180, 190, 191, 206, 209, 219, 226, 312, 574, 574, 580, 591, 755, 756, 920, 923, 1186, 1189, 1216, 1270]}, "dispersion_cm-1": {"(ζ, 0, 0)": {"ζ = 0": [0, 0, 0, 40, 41, 66, 67, 82, 82, 110, 111, 136, 136, 138, 145, 148, 153, 167, 193, 206, 229, 229, 268, 307, 569, 569, 578, 578, 751, 759, 918, 935, 1187, 1194, 1194, 1304], "ζ = 1/4*": [-14, 14, 38, 45, 69, 72, 83, 87, 92, 105, 108, 132, 138, 143, 144, 158, 171, 176, 185, 211, 223, 225, 249, 311, 571, 576, 577, 584, 752, 757, 919, 929, 1185, 1192, 1196, 1306], "ζ = 1/2": [-26, 3, 36, 64, 73, 79, 89, 92, 95, 108, 118, 132, 136, 148, 148, 174, 180, 184, 191, 211, 218, 219, 224, 315, 573, 574, 582, 592, 753, 755, 922, 923, 1185, 1189, 1198, 1305]}, "(ζ, ζ, 0)": {"ζ = 0": [0, 0, 0, 40, 41, 66, 67, 82, 82, 110, 111, 136, 136, 138, 145, 148, 153, 167, 193, 206, 229, 229, 268, 307, 569, 569, 578, 578, 751, 759, 918, 935, 1187, 1194, 1194, 1304], "ζ = 1/3*": [-2, -2, 6, 73, 73, 83, 83, 91, 106, 122, 122, 127, 144, 149, 149, 175, 175, 192, 192, 199, 212, 227, 227, 308, 568, 583, 583, 588, 754, 754, 921, 921, 1183, 1205, 1205, 1287], "ζ = 1/2": [-26, 3, 36, 64, 73, 79, 89, 92, 95, 108, 118, 132, 136, 148, 148, 174, 180, 184, 191, 211, 218, 219, 224, 315, 573, 574, 582, 592, 753, 755, 922, 923, 1185, 1189, 1198, 1305]}, "(0, 0, ζ)": {"ζ = 0": [0, 0, 0, 40, 55, 66, 66, 82, 82, 110, 110, 136, 136, 145, 145, 149, 153, 167, 206, 206, 229, 229, 268, 288, 569, 569, 578, 578, 759, 762, 920, 935, 1187, 1187, 1194, 1194], "ζ = 1/6*": [-3, -3, 21, 42, 57, 57, 59, 88, 88, 110, 110, 136, 136, 144, 146, 146, 154, 167, 206, 206, 229, 229, 269, 288, 569, 569, 578, 578, 759, 762, 920, 934, 1187, 1187, 1193, 1193], "ζ = 1/4*": [3, 3, 28, 44, 49, 49, 64, 92, 92, 110, 110, 136, 136, 138, 146, 146, 154, 167, 205, 205, 229, 229, 270, 287, 570, 570, 578, 578, 760, 762, 921, 934, 1188, 1188, 1193, 1193], "ζ = 1/2": [23, 23, 24, 24, 33, 47, 83, 97, 97, 109, 109, 123, 136, 136, 147, 147, 154, 167, 205, 205, 229, 229, 272, 287, 570, 570, 577, 577, 760, 761, 921, 933, 1189, 1189, 1192, 1192]}}, "density_of_states": {"bin_width_cm-1": 100, "percent_of_modes": [23, 28, 12, 2, 0, 11, 0, 6, 0, 6, 0, 6, 5, 0], "percent_imaginary": 1.1}, "mean_frequency_cm-1": null, "zero_point_energy_meV_per_atom": null, "vibrational_entropy_J_per_K_mol_atoms": null, "isochoric_heat_capacity_J_per_K_mol_atoms": null}, "structure": {"cell": {"a": 5.824, "c": 7.253}, "sites": [["Rb", "1a", 0, 0, 0], ["Rb", "2d", "1/3", "2/3", 0.2296], ["Ac", "1b", 0, 0, 0.5], ["B", "2d", "1/3", "2/3", 0.7121], ["O", "6i", 0.1958, 0.8042, 0.7121]], "relaxed_in": "r²SCAN", "starting_structure": "a calculated one from the Alexandria database"}, "ground_state": {"method": "r²SCAN", "program": "our DFT code", "energy_above_hull_meV_per_atom": 0, "magnetic_order": "none"}, "notes_on_the_results": {"notes": ["There are imaginary modes at 1 of the 4 wavevectors that were calculated. The lowest calculated mode is 26i cm⁻¹ at M. It has 82% of its kinetic energy on Rb and 12% on Ac, and moves the atoms mostly along c. Rb moves furthest. So the crystal would distort at 0 K, unless zero-point motion prevents it. Heat can make such a structure stable, which harmonic phonons can't show.", "The sums over the modes don't count as values, since they need every mode to be real. With every imaginary mode, which is 1.1% of all, taken as a real one of the same size, the sums over the zone give a mean frequency of 383 cm⁻¹, a zero-point energy of 71.2 meV per atom, and at 298 K an entropy of 28.5 and a heat capacity of 18.5 J/(K·mol of atoms). The lowest gap in the spectrum runs from 315 to 568 cm⁻¹."]}, "run_times": {"this_property": ["Our DFT code, r²SCAN single point (12 atoms, 144 k-points): 17 s on 4 vCPUs (Intel Xeon).", "Our DFT code, r²SCAN single point, 41 runs: from 13 s (12 atoms, 144 k-points) to 2.2 min (24 atoms, 72 k-points) on 16 vCPUs (Intel Xeon), summing to 30 min.", "Our DFT code, r²SCAN DFPT permittivity and Born charges with their ground state (12 atoms, 4×4×4 k-mesh): 54 s on 16 vCPUs (Intel Xeon).", "phonopy, phonon spectrum and thermal properties from given force constants (12 atoms): 3 s on 4 vCPUs (AMD EPYC).", "phonopy, phonon density of states from given force constants (12 atoms): 3 s on 4 vCPUs (AMD EPYC).", "phonopy, phonon dispersion from given force constants (12 atoms): 2 s on 4 vCPUs (AMD EPYC).", "Together these used 8.2 vCPU-hours."]}}